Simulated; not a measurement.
{"formula": "Mn3Rh4Al", "space_group": "Pmmm", "property": "plasma frequency and Fermi velocity", "method": {"name": "r²SCAN", "program": "The DFT code and BoltzTraP2 26.3.1", "known_error": "In our tests on 28 metals, its plasma frequencies missed the measured ones by 13% in the median and were mostly too high, most of all in the magnets Fe and FeSn, at 1.7 and 2.6 times the measured."}, "notes": ["BoltzTraP2 interpolated the bands from 2980 irreducible k-points. The sums over the Fermi surface are at 300 K, without spin–orbit coupling. The plasma frequency is Drude's, unscreened. All electrons are taken to have one mean free path λ, which isn't calculated. Correlations that make electrons heavier are left out.", "These are the figures of the magnetic order that is given, and can change much with that order.", "The remaining notes are on the crystal's structure and ground state.", "r²SCAN can give a metal moments that are too large, or that the real one lacks, and can choose the wrong order.", "r²SCAN's large moments on Mn made several metals' volumes over 5% too large in our tests."], "structure": {"cell": {"a": 3.037, "b": 4.248, "c": 8.54}, "sites": [["Mn", "1a", 0, 0, 0], ["Mn", "2r", 0, 0.5, 0.2487], ["Rh", "1f", 0.5, 0.5, 0], ["Rh", "1h", 0.5, 0.5, 0.5], ["Rh", "2s", 0.5, 0, 0.2579], ["Al", "1c", 0, 0, 0.5]], "relaxed_in": "r²SCAN", "starting_structure": "a calculated one from the Alexandria database"}, "values": {"plasma_frequency_eV": 3.69, "rms_fermi_velocity_1e5_m_per_s": 3.85, "resistivity_times_mean_free_path_1e-16_ohm_m2": 16.1, "lowest_plasma_frequency_eV": 1.29, "highest_plasma_frequency_eV": 5.08, "resistivity_times_mean_free_path_along_best_axis_1e-16_ohm_m2": 8.51, "resistivity_times_mean_free_path_along_worst_axis_1e-16_ohm_m2": 99.5}, "ground_state": {"method": "r²SCAN", "program": "dft", "energy_above_hull_meV_per_atom": 0, "magnetic_order": "antiferromagnetic"}, "notes_on_the_results": {"notes": ["The plasma frequency is 5.08 eV along a, 3.67 along b and 1.29 along c, with a root mean square of 3.69. On their own k-mesh, these sums have 0.49 states per eV and atom at the Fermi level.", "The resistivity times λ is 8.51 × 10⁻¹⁶ Ω m² along a, 17.1 along b and 99.5 along c, with a harmonic mean of 16.1."]}, "run_times": {"this_property": ["r²SCAN single point with band energies, 21 runs (16 atoms, 384 k-points, spin-polarised): from 33 s (bands at 80 k-points) to 80 s (bands at 320 k-points) on 16 vCPUs (AMD EPYC), summing to 18 min.", "BoltzTraP2, band interpolation and Boltzmann transport, 5 runs (16 atoms, 28 bands): from 8 s (80 irreducible k-points) to 1.7 min (2,980 irreducible k-points) on 4 vCPUs (AMD EPYC), summing to 2.5 min.", "Together these used 5.1 vCPU-hours."]}}